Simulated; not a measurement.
{"formula": "HgC4N2H4Cl2", "space_group": "C2/m", "property": "effective masses", "method": {"name": "r²SCAN+rVV10 without spin–orbit coupling or phonons, as the bare bands' conductivity masses, averaged over each edge's carriers at 300 K", "program": "The DFT code and BoltzTraP2 26.3.1", "known_error": "In our tests against HSE06 with spin–orbit coupling, r²SCAN's mean masses were 8% off for the electrons of 12 semiconductors and 13% off for the holes of nine, which were mostly too light."}, "notes": ["The layers lie in the bc plane.", "A carrier's mass is the harmonic mean over directions.", "The distance to the next band is the least at one k-point, among the states within 0.1 eV of the edge.", "Spin–orbit coupling on its heavy atoms can change the masses markedly.", "Coordinates of k are in the reciprocal axes of the conventional cell.", "The remaining notes are on the crystal's structure and ground state.", "The gap in r²SCAN+rVV10 is typically 20 to 30% too narrow, by our tests."], "caution": "The crystal's structure or ground state is in some doubt; see the notes after the results.", "structure": {"cell": {"a": 11.702, "b": 7.568, "c": 3.786, "beta": 94.99}, "sites": [["Hg", "2a", 0, 0, 0], ["C", "8j", 0.0904, 0.4083, 0.9047], ["N", "4g", 0, 0.3185, 0], ["H", "8j", 0.1629, 0.3335, 0.8249], ["Cl", "4i", 0.1631, 0, 0.5436]], "relaxed_in": "r²SCAN+rVV10", "starting_structure": "a measured one from the Crystallography Open Database"}, "values": {"electron_mass_mₑ": 1.8, "electron_masses_by_direction_mₑ": {"at 11° from the normal to the bc plane": 1.2, "along b": 1.8, "at 11° from c": 3.7}, "electron_mass_within_layers_mₑ": 2.4, "electron_density_of_states_mass_mₑ": 1.9, "effective_density_of_conduction_states_at_300_K_per_cm3": 6.4e+19, "conduction_bottom_at": "zone-boundary point k = (1, 0, −0.5)", "distance_to_the_next_conduction_band_eV": 1.07, "hole_mass_mₑ": 1.7, "hole_masses_by_direction_mₑ": {"along b": 0.85, "at 15° from the normal to the ab plane": 2.4, "at 15° from a": 6.4}, "hole_mass_within_layers_mₑ": 1.3, "hole_density_of_states_mass_mₑ": 2.2, "effective_density_of_valence_states_at_300_K_per_cm3": 8.3e+19, "valence_top_at": "Γ", "distance_to_the_next_valence_band_eV": 0.13}, "ground_state": {"method": "r²SCAN+rVV10", "program": "dft", "energy_above_hull_meV_per_atom": 259, "magnetic_order": "none"}, "notes_on_the_results": {"notes": ["The remaining notes are on the crystal's structure and ground state.", "Its volume ends 6% smaller than in the measured structure from which it began. The calculation leaves out thermal and zero-point expansion.", "Learned potentials relaxed some other structures of this formula and put them higher, and DFT didn't calculate them, so one may still be lower."]}, "run_times": {"this_property": ["r²SCAN+rVV10 single point with band energies, 5 runs (13 atoms, 54 k-points): from 6 s to 14 s (both of those: bands at 320 k-points) on 16 vCPUs, summing to 45 s.", "BoltzTraP2, band interpolation and Boltzmann transport (13 atoms, 3 bands, 608 irreducible k-points): 7 s on 4 vCPUs (Intel Xeon).", "Together these used 12 vCPU-minutes."]}}